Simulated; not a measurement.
{"formula": "Ba2CaTaO6", "space_group": "C2/m", "property": "magnetic moments under pressure", "method": {"name": "r²SCAN, from cells of slightly less and more volume with the shape and atoms relaxed, at 0 K", "program": "dft", "known_error": "In our tests of r²SCAN on three strongly magnetic metals, the net moment's fall with pressure was within 12% of the measured one in two of them, but three times too small in YFe₂, and in 29 crystals whose d ln m/d ln V was 1 or more, another meta-GGA found no magnetic order in half, and typically differed by a factor of two in the rest."}, "notes": ["The values leave out spin–orbit coupling.", "The remaining notes are on the crystal's structure and ground state.", "r²SCAN can give a metal moments that are too large, or that the real one lacks, and can choose the wrong order."], "caution": "Some of these results are doubtful; see the notes after them.", "structure": {"cell": {"a": 10.407, "b": 5.999, "c": 6.043, "beta": 125.37}, "sites": [["Ba", "4i", 0.2496, 0, 0.7477], ["Ca", "2a", 0, 0, 0], ["Ta", "2d", 0, 0.5, 0.5], ["O", "4i", 0.2684, 0, 0.2213], ["O", "8j", 0.0246, 0.2668, 0.2938]], "relaxed_in": "r²SCAN", "starting_structure": "a calculated one from the Open Quantum Materials Database"}, "values": {"log_moment_slope_with_log_volume": 0.31, "hydrostatic_bulk_modulus_GPa": 114}, "ground_state": {"method": "r²SCAN", "program": "dft", "energy_above_hull_meV_per_atom": 81, "magnetic_order": "ferromagnetic", "kind_of_order_is_decided_in_this_method": false}, "notes_on_the_results": {"notes": ["With 2% less and more volume (steps of 0.02 in ln V), and the shape and atoms relaxed, in the same magnetic order, the pressure changes by +2.37 and −2.18 GPa, which is a bulk modulus of 114 GPa. Each 1% of volume changes a by 0.33%, b by 0.37% and c by 0.28%, and the angles too.", "The integral of the spin density's size, which is 0.12 μB per atom, changes by −0.66% when squeezed and by +0.59% when stretched, so d ln m/d ln V is 0.31. The net moment doesn't change.", "Its elastic constants didn't settle whether the structure is mechanically stable, and these results are for it with its symmetry kept.", "The remaining notes are on the crystal's structure and ground state.", "The crystal's carriers and moments are those of holes in its anions' p bands. A functional without exact exchange spreads such holes too far, and so can a hybrid on the same symmetric structure. A real crystal would probably trap them, on single anions or in bonds between two, and not be a magnetic metal."]}, "run_times": {"this_property": ["r²SCAN relaxation in a fixed cell, 9 runs (10 atoms, 576 k-points, spin-polarised): from 25 s (1 step) to 42 s (3 steps) on 16 vCPUs (AMD EPYC), summing to 5.0 min."]}}